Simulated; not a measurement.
{"formula": "CaAuSb", "space_group": "P6_3mc", "property": "Seebeck coefficient against doping and temperature", "of": {"carriers": "holes"}, "method": {"name": "Boltzmann equation at a constant relaxation time, on HSE06's bands with spin–orbit coupling, as our own script fitted them to its levels and r²SCAN's", "program": "The DFT code and BoltzTraP2 26.3.1", "known_error": "In our tests on five undoped semimetals at 300 K, it had the wrong sign in two, and missed the measured coefficients by 8 to 79 μV/K, while it gave another, Fe₂VAl, a false gap of about 1 eV. In later tests with the DFT code on ScAs and WSi₂, whose bands overlap by over 1 eV, it had the right signs, and missed their small coefficients by up to 7 μV/K. Our only test on a doped crystal whose bands overlap by over 0.1 eV in r²SCAN was Cu₃SbSe₄, which is really a semiconductor, and there it missed measured coefficients by up to 370 μV/K."}, "notes": ["BoltzTraP2 interpolated the bands from 186 k-points that symmetry leaves distinct, and misses further points near the edges by about 19 meV.", "Each mass is that of one parabolic band with as many holes and the same conductivity or Seebeck coefficient. Those are of the holes alone, and count the undoped crystal's own among them.", "The values without an axis are for grains of all orientations side by side.", "While one sign of carrier conducts, the coefficient depends on how the relaxation time changes with energy, and not on its length. The second set of values has scattering in proportion to the density of states, which in doped crystals missed measurements by more, nearly always falling short, and sometimes had the wrong sign. Among undoped semimetals it had the measured sign in CoSi, NbP, NbAs, TaAs and ScAs, but on r²SCAN's bands not in Fe₂VAl.", "Doping only moves the Fermi level in the static crystal's bands, which is crude at 10²¹ per cm³. Phonon drag and polarons are left out, and whether the crystal can be so doped or so heated isn't calculated."], "caution": "Some of these results are doubtful; see the notes after them.", "structure": {"cell": {"a": 4.652, "c": 8.045}, "sites": [["Ca", "2a", 0, 0, 0], ["Au", "2b", "1/3", "2/3", 0.2132], ["Sb", "2b", "1/3", "2/3", 0.7688]], "relaxed_in": "r²SCAN", "starting_structure": "a calculated one from the Materials Cloud three-dimensional crystals database, as copied in the data set Massive Atomic Diversity"}, "values": {"seebeck_coefficient_microvolt_per_K": null}, "ground_state": {"method": "r²SCAN", "program": "dft", "energy_above_hull_meV_per_atom": 0, "magnetic_order": "none"}, "notes_on_the_results": {"notes": ["The fit to HSE06's levels misses by more than our check allows. The interpolation misses further points near the edges by about 19 meV, which is more than our check allows. So the figures are only a guide, and aren't counted as this crystal's values.", "The bands are r²SCAN's, corrected by a fit to HSE06's own levels at 76 k-points. Near the edges the fit misses a point that is left out of it by about 58 meV, on average.", "The bands have an overlap of 0.06 eV, against an overlap of 0.16 eV in r²SCAN with spin–orbit coupling. A narrow gap or an overlap can change much with the method, and these results with it. HSE06 was made self-consistent on a thin k-mesh, which can widen a narrow gap by about 0.05 eV.", "Within 0.3 eV of their top, the valence bands have maxima at a point near k = (0.03, 0.02, 0) (6 valleys, in one spin–orbit branch) and at a point near k = (0.03, 0.02, 0) (one valley, in one spin–orbit branch, 0.02 eV lower). Here k is in the reciprocal axes of the conventional cell. Near the valence band's top the fit misses one of HSE06's own levels by 171 meV, so a valley there may be only the fit's, and the holes' masses and coefficients may be well off. Near the conduction band's bottom the fit misses one of HSE06's own levels by 81 meV. Valleys with a barrier of under 15 meV between them count as one. Where the coupling parts the spins, a valley that is named for a point may lie beside it.", "If the real crystal has a gap, even HSE06 may leave it too narrow or closed, since the structure was relaxed without one, which can move the bonds that set it.", "The undoped crystal's own electrons and holes change the coefficient by 10 μV/K or more up to 10¹⁹ per cm³ at 300 K, up to 10¹⁹ at 600 K and up to 10²⁰ at 900 K, and the second set's often at heavier doping and lower temperature too. Those values, of which some even have their sign reversed, hang on the overlap, and on giving electrons and holes the same relaxation time.", "The undoped values hang on the overlap, and the coefficient above all on the assumption that electrons and holes have the same relaxation time. At 600 and 900 K the two sets disagree even in its sign, so the bands alone don't settle it.", "A null Seebeck coefficient at one doping is where the Fermi level would lie over 0.5 eV beyond the overlap, which wasn't calculated.", "The highest power factor is sought among the dopings of 10¹⁷ to 10²¹ per cm³ that give the coefficient the carriers' own sign, and leave the Fermi level within 0.5 eV of the overlap. At 300, 600 and 900 K its coefficient is under 100 μV/K in size, so the carriers' own conduction of heat would leave a poor thermoelectric."]}, "run_times": {"this_property": ["r²SCAN+SOC single point with band energies, 5 runs (6 atoms, 405 k-points): from 14 s (bands at 8 k-points) to 29 s (bands at 132 k-points) on 16 vCPUs (AMD EPYC), summing to 98 s.", "Gaussian-process model of a hybrid's correction to the bands, 5 runs: 1 to 2 s each on 4 vCPUs (AMD EPYC), summing to 7 s.", "HSE06+SOC single point with band energies, 4 runs (6 atoms, 32 k-points, light settings): from 2.2 min (bands at 16 k-points) to 3.3 min (bands at 20 k-points) on 16 vCPUs (AMD EPYC), summing to 11 min.", "BoltzTraP2, band interpolation and Boltzmann transport (6 atoms, 14 bands, 186 irreducible k-points): 15 s on 4 vCPUs (AMD EPYC).", "BoltzTraP2, band interpolation and search for valleys (6 atoms, 14 bands, 186 irreducible k-points): 12 s on 4 vCPUs (AMD EPYC).", "Together these used 3.4 vCPU-hours."]}}